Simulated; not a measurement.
{"formula": "Ga5P3Te3", "space_group": "Pmm2", "property": "pair of antisites", "of": {"defect": "Ga and Te on each other's sites", "ends_as": "another defect, in which an exchanged atom lies far from the site that it was given", "charge": 0}, "method": {"name": "r²SCAN+rVV10 supercell, relaxed in a fixed cell", "program": "dft", "known_error": "It wasn't checked against measurement; in our tests larger cells changed it by up to 0.52 eV, and may change it by more where the two atoms aren't neighbours or leave their sites."}, "notes": ["Two nearby atoms of unlike elements, from among Ga and Te, were exchanged in a supercell of 66 atoms that repeats every 11.3 Å, and all atoms were relaxed in the fixed cell.", "An element's sites are numbered in the order in which the structure lists them.", "The values leave out spin–orbit coupling."], "caution": "The crystal's structure or ground state is in some doubt; see the notes after the results.", "structure": {"cell": {"a": 3.973, "b": 12.002, "c": 5.649}, "sites": [["Ga", "1a", 0, 0, 0], ["Ga", "2g", 0, 0.324, 0.0392], ["Ga", "2h", 0.5, 0.1524, 0.4984], ["P", "1c", 0.5, 0, 0.7608], ["P", "2g", 0, 0.1561, 0.2604], ["Te", "1b", 0, 0.5, 0.2984], ["Te", "2h", 0.5, 0.3396, 0.7377]], "relaxed_in": "r²SCAN+rVV10", "starting_structure": "a calculated one, made by putting other elements into a structure from the Materials Project or the Crystallography Open Database and relaxing it with the learned potential PET-OMat"}, "values": {"energy_to_exchange_two_nearby_atoms_eV": 2.04}, "ground_state": {"method": "r²SCAN+rVV10", "program": "dft", "energy_above_hull_meV_per_atom": 39, "magnetic_order": "none"}, "notes_on_the_results": {"notes": ["The cheapest pair is Ga2–Te1 (2.57 Å), whose exchange takes 2.04 eV.", "The exchanged Te ends 1.3 Å and the exchanged Ga ends 1.3 Å from the site that it was given, so the energy is that of what the swap turns into, and not of a plain pair of antisites. The distances that shorten by 0.4 Å or more, to under 3.6 Å, are 1 Ga–Te from 3.97 to 2.65 Å, 1 Ga–Te from 3.72 to 2.92 Å and 1 Te–Te from 4.42 to 3.46 Å. In all, 1 Te and 1 Ga move by 1.3 Å.", "A learned potential (PET-OMat) gave DFT its first guess. It also pushed the atoms around this pair to look for other minima, and the lowest that it reached in that way led DFT to the form that counts. Also relaxed: Ga2–Te1 (2.57 Å) from its first guess, 0.73 eV higher. That comparison is only on the relaxation's coarser k-points. Further pairs were relaxed only with that potential, which puts Ga3–Te1 (4.76 Å), Ga3–Te2 (2.62 Å), Ga1–Te1 (6.23 Å) and Ga1–Te2 (4.77 Å) higher, though it can misrank them, but can't rule out Ga2–Te2 (2.62 Å).", "The remaining notes are on the crystal's structure and ground state.", "The ground state's bands, in r²SCAN+rVV10, touch or overlap only slightly, and that functional can close a real gap."]}, "run_times": {"this_property": ["The learned potential PET-OMat, relaxations of a supercell with an antisite pair (66 atoms, 6 defect positions): 71 s on 16 vCPUs (AMD EPYC).", "r²SCAN+rVV10 relaxation in a fixed cell, 3 runs (66 atoms, 3×3×3 k-mesh): from 1.9 min (5 steps) to 5.5 min (8 steps) on 16 vCPUs, summing to 11 min.", "r²SCAN+rVV10 single point, 2 runs: 19 s (11 atoms, 576 k-points) and 3.9 min (66 atoms, 96 k-points) on 16 vCPUs.", "r²SCAN+rVV10 single point (11 atoms, 162 k-points): 19 s on 4 vCPUs (AMD EPYC).", "Together these used 4.3 vCPU-hours.", "Its runs, timed or not, include those on the perfect crystal."]}}